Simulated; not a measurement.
{"formula": "Cd4ZnSe5", "space_group": "R3m", "property": "lattice thermal conductivity", "of": {"temperature_K": 600}, "method": {"name": "the phonons' Boltzmann equation with three-phonon, four-phonon and isotope scattering, and wave-like tunnelling between branches, on forces from r²SCAN+rVV10", "program": "The DFT code, phono3py 4.13 and FourPhonon 1.3, with our own scripts for the force constants", "known_error": "In our tests near 300 K, some in PBEsol, crystals that were too anharmonic for this method or had imaginary modes came out at 0.3 to 4 times the measured value."}, "notes": ["Cd and Zn are ordered here on sites with like surroundings, over which a real sample may mix them at random. The conductivity is the ordered model's. Scattering by disorder is left out, so the disordered alloy's may be several times lower, above all where it mixes unlike masses.", "An element's sites are numbered in the order in which the structure lists them.", "Wavevectors q are in the reciprocal axes of the conventional cell."], "caution": "Some of these results are doubtful; see the notes after them.", "structure": {"cell": {"a": 4.24, "c": 52.336}, "sites": [["Cd", "3a", 0, 0, 0], ["Cd", "3a", 0, 0, 0.1965], ["Cd", "3a", 0, 0, 0.4018], ["Cd", "3a", 0, 0, 0.5983], ["Zn", "3a", 0, 0, 0.7986], ["Se", "3a", 0, 0, 0.0503], ["Se", "3a", 0, 0, 0.2468], ["Se", "3a", 0, 0, 0.4523], ["Se", "3a", 0, 0, 0.6485], ["Se", "3a", 0, 0, 0.8452]], "relaxed_in": "r²SCAN+rVV10", "starting_structure": "a calculated one from the Alexandria database"}, "values": {"conductivity_W_per_m_K": null}, "ground_state": {"method": "r²SCAN+rVV10", "program": "dft", "energy_above_hull_meV_per_atom": 18, "magnetic_order": "none"}, "notes_on_the_results": {"notes": ["The conductivity isn't settled, since in displacements as large as thermal motion's at 600 K the cubic forces are 33.5% of the harmonic ones, and we trust force constants of the lattice at rest only up to 30%. Its phonons' widths are on average 6.2% of their frequencies. The fitted force constants give no imaginary phonon.", "The solution itself came to 1.64 W/(m K), as a mean over directions. That and the figures below may be far off, and count as no values. In our tests, crystals that were too anharmonic mostly came out at 0.4 to 0.9 times their measured conductivities, but CuI at 4 times. The force constants were fitted to the forces in 142 randomly displaced supercells, with Born charges found by perturbation theory with r²SCAN.", "By direction, the solution came to 1.69 W/(m K) in the plane of a and b, and 1.53 along c.", "The heat capacity is 1.51 MJ/(m³ K). In displacements as large as classical thermal motion's, the cubic forces are 34% of the harmonic ones. The strongest bonds set that figure, which says little of a loosely held atom. Over all the modes, most of which carry little heat, the phonons' widths are on average 6.2% of their frequencies, and would be 3.2% without four-phonon scattering. Four-phonon collisions make 42% of the scattering of those that carry the heat.", "Half of the heat is carried by phonons below 30 cm⁻¹, and nine tenths below 83, in a spectrum that reaches 232. Half is carried by free paths of over 32 nm, in modes that hold 0.89% of the heat capacity. Half is carried by phonons that are faster than 1.8 km/s, and half by those that live longer than 13 ps. These medians follow whichever modes still carry the heat, so more scattering can raise them.", "By frequency, in steps of 20 cm⁻¹ from zero, the shares of the heat are 27, 39, 19, 5, 3 and 6%, with 2% above 120. By branch, counted from the lowest at each wavevector, the first 6 carry 20, 21, 11, 4, 4 and 5%, and the other 24 together 34%.", "These are the 8 modes with the largest shares of the heat on this mesh of 867 wavevectors, each with its number of equivalent wavevectors, its frequency, speed and lifetime, and their joint share: branch 3 at q = (1/17, 0, 0), ×6, 21 cm⁻¹, 3.9 km/s, 31 ps, 5.5%; branch 1 at q = (1/17, 0, 0), ×6, 9 cm⁻¹, 1.8 km/s, 130 ps, 4.8%; branch 2 at q = (1/17, 0, 0), ×6, 9 cm⁻¹, 1.8 km/s, 130 ps, 4.7%; branch 9 at q = (1/17, 1/17, 1), ×12, 41 cm⁻¹, 3.1 km/s, 13 ps, 2.3%; branch 2 at q = (0, 1/17, 1), ×6, 18 cm⁻¹, 2.1 km/s, 39 ps, 2.2%; branch 1 at q = (1/17, 1/17, 1), ×12, 18 cm⁻¹, 1.8 km/s, 37 ps, 2.1%; branch 6 at q = (1/17, 0, 1), ×6, 30 cm⁻¹, 3.2 km/s, 16 ps, 2.0%; branch 1 at q = (1/17, 0, 1), ×6, 14 cm⁻¹, 1.7 km/s, 54 ps, 1.9%. The modes nearest Γ also stand for the longer waves that the mesh misses, so their shares, and those of the lowest frequencies, depend on the mesh. The four-phonon rates are sampled at random, so the lifetime and share of a mode that is scattered mostly that way can be far off.", "It would be 105% higher without four-phonon scattering, 1% higher with one isotope of each element, and 1% lower by relaxation times, which treat every collision as resisting the flow. The rise without four-phonon scattering is more than those collisions' share suggests, partly since it rests on modes with little other scattering, which are sampled coarsely. Tunnelling between modes gives 11% of it, or 0.17 W/(m K), which is left out of the shares of the heat above. Our own correction for the longest sound waves, which phono3py's mesh samples poorly, gives 11% of the conductivity. In grains of 100 nm, whose walls scatter every phonon, it is 1.21 W/(m K), or 74% as much. Of the heat in those grains, tunnelling aside, half is carried below 36 cm⁻¹ and nine tenths below 101, and the lowest three branches carry 41%. With the bulk crystal's tunnelling, the conductivity within such a grain is 1.27 W/(m K) along a, 1.27 along b and 1.07 along c. Tunnelling isn't calculated again for the mean values without four-phonon scattering, with one isotope of each element and in grains, but is held at 0.17 W/(m K).", "By the fitted force constants, the lowest optical mode at Γ is 23 cm⁻¹, moving the atoms mostly perpendicular to c, with 52% of its kinetic energy on Cd (27% on Cd1 and 16% on Cd2) and 40% on Se (17% on Se4 and 10% on Se5); and the lowest mode of the waves that double the cell, at q = (0, 0, 3/2), is 13 cm⁻¹, moving the atoms mostly perpendicular to c, with 44% of its kinetic energy on Se (15% on Se5 and 15% on Se3), 44% on Cd (22% on Cd2 and 14% on Cd3) and 12% on Zn. Under 40 cm⁻¹ the fit can be off by tens of cm⁻¹, and can hide a weak instability.", "At 600 K its phonons are strongly damped. Heat then also shifts their frequencies, which is left out, and can change the value by a third or more.", "A separate calculation of its harmonic spectrum, by frozen waves, found no imaginary mode at its own wavevectors.", "The remaining notes are on the crystal's structure and ground state.", "At its size, the gap in r²SCAN+rVV10 is typically 20 to 40% too narrow, by our tests, and can be under half the real one."]}, "run_times": {"this_property": ["Drawing of randomly displaced supercells: 1 s on 4 vCPUs (Intel Xeon).", "r²SCAN+rVV10 single point, 146 runs: from 7 s (30 atoms, 8 k-points) to 60 s (50 atoms, 24 k-points) on 16 vCPUs (AMD EPYC), summing to 38 min.", "r²SCAN DFPT permittivity and Born charges with their ground state (10 atoms, 100 k-points, 675-point k-mesh for the density and further k-points of its own for the field's response): 94 s on 16 vCPUs (AMD EPYC).", "phono3py and FourPhonon, phonon Boltzmann transport with three-phonon scattering and randomly sampled four-phonon processes, after a fit of force constants to given forces (10 atoms, 867 three-phonon q-points): 2.9 min on 16 vCPUs (AMD EPYC).", "Together these used 11 vCPU-hours."]}}